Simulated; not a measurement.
{"formula": "CoF2·2H2O", "space_group": "P-1", "property": "Bader charges", "method": {"name": "r²SCAN+U+rVV10 (U = 2.3 eV on Co), with Bader's analysis of the density", "program": "our DFT code", "known_error": "In our tests on over 100 crystals, our DFT code's and VASP's mean charges of an element differed by 0.01 e in the median, and by about 0.3 e at most, in perchlorates, where our DFT code's match a calculation with all the electrons."}, "notes": ["A Bader charge is not an oxidation state: in a salt it's usually smaller, and in an alloy it also counts how the atoms share the space.", "Our own script averages the atoms' charges, and gives any maximum of the density on a bond between two like atoms of a non-metal or metalloid to those atoms.", "The remaining notes are on the crystal's structure and ground state.", "In our tests on oxides, the gap in r²SCAN with a U missed measured ones by 0.5 eV on average, and was about as often too wide as too narrow.", "r²SCAN+U+rVV10 can choose the wrong magnetic order, or give one to a crystal that really has none.", "With a U, an order of the d orbitals can distort a crystal far more than it really does."], "values": {"mean_charges_e": {"Co": 1.53, "O": -1.27, "H": 0.65, "F": -0.8}, "mean_basin_volumes_Å3": {"Co": 9.1, "O": 15.4, "H": 1.6, "F": 13.4}}, "structure": {"cell": {"a": 3.112, "b": 4.903, "c": 4.961, "alpha": 101.7, "beta": 96.34, "gamma": 96.57}, "sites": [["Co", "1a", 0, 0, 0], ["O", "2i", 0.0171, 0.7304, 0.2608], ["H", "2i", 0.1909, 0.4399, 0.76], ["H", "2i", 0.1929, 0.7653, 0.4438], ["F", "2i", 0.4219, 0.7818, 0.7711]], "relaxed_in": "r²SCAN+U+rVV10 (U = 2.3 eV on Co)", "starting_structure": "a calculated one, made by putting other elements into a structure from the Materials Project or the Crystallography Open Database and relaxing it with the learned potential PET-OMat"}, "ground_state": {"method": "r²SCAN+U+rVV10", "program": "our DFT code", "energy_above_hull_meV_per_atom": 8, "magnetic_order": "antiferromagnetic"}, "notes_on_the_results": {"notes": ["The remaining notes are on the crystal's structure and ground state.", "The crystal's relaxation began in space group C2/m with 9 atoms in the primitive cell, and didn't keep that symmetry."]}, "run_times": {"this_property": ["Our DFT code, r²SCAN+U+rVV10 single point with Bader charges (18 atoms, 288 k-points, spin-polarised): 29 s on 16 vCPUs (Intel Xeon)."]}}